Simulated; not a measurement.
{"formula": "La3PuO6Cl3", "space_group": "P2_1", "property": "relaxed structure and formation energy", "method": {"name": "r²SCAN+U (U = 1 eV on Pu)", "program": "dft", "known_error": "On 18 oxides and halides of Np and Pu in our tests, each left out of the fit of its elements' energies, it missed measured formation enthalpies by 0.04 eV per atom on average, but, partly against estimated enthalpies, it put some halides 0.05 to 0.27 too low."}, "notes": ["A learned potential took the relaxation's first steps, and DFT finished it. No distortion of lower symmetry was looked for, except any that an order of spins or orbitals brings, so the crystal may be unstable against one.", "The values with spin–orbit coupling rest on a further run, with no atom moved and the spins started along c. All the others leave it out.", "The hull is built from a list of measured and predicted phases of these elements, in the same method. Most of those were relaxed by a learned potential and then loosely by DFT, which in a few left the potential's cell as it was.", "The energies of the metals with a U, and of O₂, F₂ and Cl₂, each have a shift that is fitted to measured formation enthalpies.", "The density takes Pu's mass number as 244.", "A label such as La1 counts that element's sites, in the structure's order.", "The formation energy is relative to double hcp La, Pu's fitted energy, O₂'s fitted energy and Cl₂'s fitted energy.", "The moments on plutonium are the spins alone, without the orbital moment, which opposes the spin and is usually as large or larger. The real moments on plutonium, and their order, may be quite different, or they may vanish.", "Plutonium has no stable isotope, so this crystal is radioactive.", "The formation energy isn't corrected for spin–orbit coupling.", "In our tests on NpO₂ and PuO₂, the gap in r²SCAN+U was 0.9 to 1.4 eV too narrow (against the measured gaps in McCleskey et al., J. Appl. Phys. 113, 013515, 2013).", "r²SCAN+U can choose the wrong magnetic order, or give one to a crystal that really has none."], "caution": "Some of these results are doubtful; see the notes after them.", "values": {"formation_energy_eV_per_atom": -3.211, "energy_above_hull_meV_per_atom": 81, "band_gap_eV": 1.1, "gap_is_direct": false, "least_direct_gap_eV": 1.26, "density_g_per_cm3": 6.46, "volume_Å3_per_atom": 17.08, "magnetic_order": "ferromagnetic", "kind_of_order_is_decided_in_this_method": false, "net_moment_μB_per_formula_unit": 2.0, "band_gap_with_spin_orbit_eV": 1.07, "dimensions_of_bonding": 3, "is_polar": true, "nearest_neighbours_Å": {"Pu–O": 2.02, "La–O": 2.38, "La–Cl": 2.96, "O–Cl": 3.02}, "neighbours": {"La1 and La3": "6 O at 2.38 to 2.93 Å and 4 Cl at 2.96 to 3.13 Å", "La2": "6 O at 2.38 to 2.80 Å and 4 Cl at 3.09 to 3.18 Å", "Pu": "6 O at 2.02 to 2.13 Å [PuO₆ trigonal prism]", "O1 and O4": "1 Pu at 2.03 to 2.13 Å and 3 La (2 at 2.38 to 2.57 and 1 at 2.80 to 2.93 Å)", "O2, O3, O5 and O6": "1 Pu at 2.02 to 2.12 Å and 3 La at 2.38 to 2.79 Å", "Cl1": "2 O at 3.04 and 3.06 Å and 4 La at 3.06 to 3.13 Å", "Cl2": "4 La at 2.96 to 3.18 Å", "Cl3": "3 O (1 at 3.02, 1 at 3.07 and 1 at 3.16 Å) and 4 La (1 at 3.08 and 3 at 3.12 Å)"}, "shortest_distances_of_other_pairs_Å": {"La–Pu": 3.65}, "lowest_mixture_of_other_formulas": [{"formula": "LaOCl", "space_group": "P4/nmm", "share_of_atoms": 0.692, "formation_energy_eV_per_atom": -3.552, "structure_is_from": "the Materials Project"}, {"formula": "PuO2", "space_group": "Fm-3m", "share_of_atoms": 0.231, "formation_energy_eV_per_atom": -3.613, "structure_is_from": "the Materials Project"}, {"formula": "O2", "share_of_atoms": 0.077}], "energy_above_that_mixture_meV_per_atom": 81}, "structure": {"cell": {"a": 9.515, "b": 5.617, "c": 9.567, "beta": 119.74}, "sites": [["La", "2a", 0.0802, 0, 0.1779], ["La", "2a", 0.3164, 0.9982, 0.9075], ["La", "2a", 0.3993, 0.4968, 0.5958], ["Pu", "2a", 0.3366, 0.4903, 0.1779], ["O", "2a", 0.1513, 0.7347, 0.0294], ["O", "2a", 0.1641, 0.2519, 0.0128], ["O", "2a", 0.3531, 0.2476, 0.3412], ["O", "2a", 0.3814, 0.7278, 0.3558], ["O", "2a", 0.4729, 0.73, 0.1212], ["O", "2a", 0.4876, 0.244, 0.1514], ["Cl", "2a", 0.0557, 0.5019, 0.3074], ["Cl", "2a", 0.1881, 0.5022, 0.7418], ["Cl", "2a", 0.2454, 0.0009, 0.5525]], "relaxed_in": "r²SCAN+U (U = 1 eV on Pu)", "before_relaxation": {"source": "a guess, made by putting other elements into another crystal's structure, and relaxing or resizing it with learned potentials", "space_group": "P6_3/m", "cell": {"a": 9.54, "c": 5.595}, "sites": [["La", "6h", 0.403, 0.0883, 0.25], ["Pu", "2c", "1/3", "2/3", 0.25], ["O", "12i", 0.1544, 0.5197, 0.0095], ["Cl", "6h", 0.0528, 0.8078, 0.25]]}}, "notes_on_the_results": {"notes": ["The crystal's relaxation began in space group P6_3/m with 26 atoms in the primitive cell, and didn't keep that symmetry.", "Through its 6 O and 4 Cl, each La shares faces with 4 La, edges with 4 La and 3 Pu, and corners with 4 La. Through its 6 O, Pu shares edges with 9 La.", "Another structure of this formula, one built by analogy with a form of La₃UO₆Cl₃, in space group P6_3/m, lies 4 meV per atom above the crystal, which counts as a tie, and has nearly the same volume.", "The magnetic order is undecided, since the lowest states are too close to rank with confidence.", "Occupations of the f shells' natural orbitals, out of 1 for each spin, with U = 1 eV on Pu: Pu, majority 0.99, 0.98, 0.48, 0.44, 0.32, 0.28, 0.18 and minority 0.22, 0.21, 0.19 × 2, 0.15, 0.07, 0.06. These 5f orbitals are found without spin–orbit coupling, which would mix them, so the real states are combinations of them.", "The electrons with a U may settle in several states, and this is the lowest that a search found in this cell. The orbitals with a U have less symmetry than the starting structure, and the atoms were free to follow. An order of f orbitals can distort a crystal far more here than it really does.", "The band gap is indirect, from the zone-boundary point k = (0.5, 0, 0) to the zone-boundary point k = (0, 0.5, 0). Both edges of the gap belong to the majority spin. The least direct gap within one spin lies at a point near k = (0.47, 0.4, −0.02). Here k is in the reciprocal axes of the conventional cell."]}, "run_times": {"relaxation_and_ground_state": ["The learned potential PET-OMat, first guess at the structure, which DFT may not use (26 atoms): 10 s on 4 vCPUs (AMD EPYC).", "r²SCAN+U single point, 11 runs (26 atoms): from 92 s to 5.9 min (both of those: 36 k-points, spin-polarised) on 4 vCPUs (Intel Xeon), summing to 27 min.", "r²SCAN+U single point, 11 runs (spin-polarised): from 37 s (52 atoms, 6 k-points, light settings) to 4.2 min (104 atoms, 4 k-points, light settings) on 16 vCPUs (Intel Xeon), summing to 17 min.", "r²SCAN+U search for the lowest filling of the orbitals, 3 runs (26 atoms, spin-polarised, light settings): from 88 s (9 k-points) to 33 min (12 k-points) on 4 vCPUs (Intel Xeon), summing to 37 min.", "r²SCAN+U relaxation, 6 runs (spin-polarised): from 6.2 min (26 atoms, 96 k-points, 2 steps) to 33 min (52 atoms, 64 k-points, 2 steps) on 16 vCPUs (Intel Xeon), summing to 1.7 h.", "r²SCAN+U relaxation (104 atoms, 32 k-points, spin-polarised, 2 steps): 63 min on 32 vCPUs (Intel Xeon).", "r²SCAN+U single point with band energies, 4 runs (26 atoms, spin-polarised): from 2.5 min (12 k-points, bands at 19 k-points) to 5.7 min (128 k-points, bands at 51 k-points) on 16 vCPUs (Intel Xeon), summing to 17 min.", "r²SCAN+U+SOC single point with band energies (26 atoms, 12 k-points, bands at 19 k-points): 10 min on 16 vCPUs (Intel Xeon).", "Together these used 78 vCPU-hours."]}}